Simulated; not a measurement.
{"formula": "Bi2W2O9", "space_group": "Pbcn", "property": "point defect", "of": {"defect": "Co on W's site"}, "method": {"name": "r²SCAN supercell at one k-point, searched from several starting structures in PBEsol, corrected for its size, and set against HSE06's band edges", "program": "VASP 6.6.1, with our DFT code for the band edges and the permittivity, and pydefect 0.10.1 for the correction", "known_error": "Twenty-nine levels of Ti to Cu, nearly all in tetrahedral semiconductors, were 0.2 eV from measured ones on average, but both in gaps of over 3.5 eV were 0.8 too high; formation energies were 0.5 eV off for Schottky and Frenkel pairs, nearly all in halides, and a like calculation of neutral oxygen vacancies was 0.8 eV off."}, "notes": ["Charges from +3 to −4 were calculated, in a supercell of 208 atoms whose images lie 10.9 Å apart. There, at one mean-value k-point, away from Γ, VASP relaxed 44 defect structures with PBEsol, and then, with r²SCAN, the best at each charge that the defect held. A relaxation stops, often at its first step in the second functional, once it is predicted to gain under 4 meV more in the first or 8 meV in the second, and that gain is counted. One that runs out of steps may have up to 50 meV left. The size correction (after Kumagai and Oba) uses a static permittivity of 31 to 56 by axis.", "The band edges are HSE06's, by our DFT code, 3.6 eV apart. Aligned by the mean electrostatic potential, HSE06's valence-band top lies 0.51 eV below r²SCAN's, and its conduction-band bottom 0.33 eV above r²SCAN's, whose gap is 2.73 eV with the supercell's settings. These values leave out spin–orbit coupling, which narrows the ground state's gap by 0.09 eV. Unless it is said below, a deep level stays put while those edges move, so its depth changes by that edge's shift.", "Only the nearest neighbours are listed, so longer bonds may be left out."], "caution": "Some of these results are doubtful; see the notes after them.", "structure": {"cell": {"a": 23.837, "b": 5.437, "c": 5.458}, "sites": [["Bi", "8d", 0.1963, 0.2282, 0.134], ["W", "8d", 0.0764, 0.2543, 0.6666], ["O", "4c", 0, 0.6911, 0.25], ["O", "8d", 0.0655, 0.0423, 0.4256], ["O", "8d", 0.0879, 0.4695, 0.9937], ["O", "8d", 0.1514, 0.1809, 0.7269], ["O", "8d", 0.2498, 0.0121, 0.414]], "relaxed_in": "r²SCAN", "starting_structure": "a measured one from the Crystallography Open Database"}, "values": {"stable_charges": null, "transition_levels": null}, "ground_state": {"method": "r²SCAN", "program": "our DFT code", "energy_above_hull_meV_per_atom": 0, "magnetic_order": "none"}, "notes_on_the_results": {"notes": ["The defect's levels aren't settled, since at a charge of −4 a run didn't finish or didn't settle.", "The study goes on without counting those runs of the defect, so none of the numbers below is settled. As the Fermi level rises through the gap, the defect's charge goes from +2 to 0, then −2, then −3, then −4. (+2/0) lies 1.04 eV above the valence-band top and 2.53 eV below the conduction-band bottom. It takes more than one electron at once (negative U), and there the charge +1 lies 0.42 eV higher. (0/−2) lies 1.25 eV above the valence-band top and 2.32 eV below the conduction-band bottom. It takes more than one electron at once (negative U), and there the charge −1 lies 0.13 eV higher. (−2/−3) lies 1.61 eV above the valence-band top and 1.96 eV below the conduction-band bottom. (−3/−4) lies 2.38 eV above the valence-band top and 1.19 eV below the conduction-band bottom.", "At a charge of −3, with four unpaired electrons and 78% of the atoms' spin on one Co, it has 6 O at 1.83 to 2.13 Å, where W had 6 O at 1.77 to 2.16 Å. At a charge of −2, with five unpaired electrons and 66% of the atoms' spin on one Co, it has 5 O at 1.75 to 2.29 Å, where W had 5 O at 1.77 to 2.15 Å. At a charge of −4, with three unpaired electrons and 89% of the atoms' spin on one Co, it has 6 O at 1.97 to 2.12 Å, where W had 6 O at 1.77 to 2.16 Å. At a charge of 0, with one unpaired electron and 59% of the atoms' spin on one Co, it has 6 O at 1.78 to 1.90 Å, where W had 5 O at 1.77 to 2.15 Å, and lies 0.4 Å off the site, and 2 O atoms have moved 0.7 to 0.8 Å off their sites, and two O have formed a bond of 1.40 Å. At a charge of +2, with five unpaired electrons and 48% of the atoms' spin on one Co, it has 5 O at 1.72 to 1.94 Å, where W had 5 O at 1.77 to 2.15 Å (of which 1 O is now 2.45 Å away), and lies 0.8 Å off the site, and one O atom has moved 1.4 Å off its site, and two O have formed a bond of 1.31 Å.", "Formation energy, not settled: 2.94 eV with the Fermi level in mid-gap (2.10 eV at the valence-band top and −3.60 eV at the conduction-band bottom), under the conditions of growth that favour the defect most, with chemical potentials, counted from the elements at 0 K, of −1.72 eV for Co and −6.01 eV for W, in equilibrium with O₂ gas at 1000 K and 1 bar, solid Bi₂WO₆ from the Materials Project and solid Co₃O₄ from the Materials Project. Where the energy is below zero, the defect would form until it had moved the Fermi level.", "At a charge of −2 the defect can capture an electron from the conduction-band bottom, which frees 1.96 eV. Its luminescence isn't settled, since its levels aren't, so these numbers are only for information. The atoms then move, by 5.4 amu^½ Å in mass-weighted distance, and give 0.98 eV to phonons, so the emission peaks at 0.97 eV. Of that relaxation, 0.17 eV is the correction for the cell's size, mostly for the ions' polarisation beyond it. The motion and its forces are only those within the cell. By the forces that set off that motion, the phonons' mean energy is 62 meV, and so the Huang–Rhys factor is 16. That makes the band 0.58 eV wide at half its height in the cold, and 0.63 eV at 300 K. The two states' parabolas cross 0.24 eV up, which is the classical barrier to capture without light. Any error in HSE06's gap passes into these energies.", "At a charge of +1, −3 and −4 at least one starting structure didn't settle, or rearranged the whole cell, and is left out. Where Co has a partly filled d or f shell, its levels are less sure, since r²SCAN misplaces such a shell. The spin isn't settled, since with no unpaired electrons the charge of −3 lies only about 0.12 eV higher than with four. At a charge of −4 a state with one unpaired electron lay lowest in PBEsol, but had some of its charge in a band. So the one that was kept, with three unpaired electrons, may be an excited state, and that charge more stable than it seems.", "The remaining notes are on the crystal's structure and ground state.", "Without spin–orbit coupling, a wide gap in r²SCAN of an oxide of Bi is typically within about 10% of the measured edge of absorption."]}, "run_times": {"this_property": ["Our DFT code, r²SCAN single point (52 atoms, 18 k-points): 34 s on 4 vCPUs (AMD EPYC).", "Our DFT code, HSE06 single point with band energies (52 atoms, 18 k-points, bands at 4 k-points): 5.3 min on 32 vCPUs (AMD EPYC).", "Our DFT code, r²SCAN single point with band energies (52 atoms, 30 k-points, bands at 4 k-points): 18 s on 16 vCPUs (AMD EPYC).", "Our DFT code, r²SCAN DFPT Γ-point phonons, permittivity and Born charges with their ground state (52 atoms, 24 k-points, further k-points of its own for the field's response): 6.8 min on 16 vCPUs (AMD EPYC).", "pydefect, finite-size charge corrections, 50 runs: 3 to 6 s each on 4 vCPUs, summing to 3.4 min.", "Its runs, timed or not, include those on the perfect crystal, and any on an element, but not those behind its hull of competing phases."]}}